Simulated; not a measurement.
{"formula": "TiAs2", "space_group": "Pnma", "property": "electric field gradients and quadrupole couplings", "method": {"name": "r²SCAN", "program": "dft", "known_error": "In our tests on 74 crystals, 83 quadrupole couplings of various elements lay typically 10% from the measured ones, and within 25% four times in five, though small ones can be far off."}, "notes": ["The gradients are for atoms at rest. Vzz is the tensor's principal value of largest size. A coupling is the size of eQVzz/h, for the isotope's tabulated quadrupole moment Q (Stone, IAEA, INDC(NDS)-0833, 2021). A site's number counts its element's sites in the structure's order."], "caution": "Some of these results are doubtful; see the notes after them.", "values": {"sites": {"Ti": {"Vzz_1e21_V_per_m2": -1.85, "asymmetry": 0.29, "isotope": "49Ti", "quadrupole_coupling_size_MHz": 11.0, "highest_NQR_line_MHz": 2.34}, "As1": {"Vzz_1e21_V_per_m2": 4.33, "asymmetry": 0.88, "Vzz_axis": "at 50° to its shortest bond (to Ti)", "isotope": "75As", "quadrupole_coupling_size_MHz": 32.5, "highest_NQR_line_MHz": 18.2}, "As2": {"Vzz_1e21_V_per_m2": -21.1, "asymmetry": 0.22, "Vzz_axis": "at 87° to its shortest bond (to As)", "isotope": "75As", "quadrupole_coupling_size_MHz": 159, "highest_NQR_line_MHz": 79.9}}}, "structure": {"cell": {"a": 6.594, "b": 3.567, "c": 8.594}, "sites": [["Ti", "4c", 0.2355, 0.25, 0.1626], ["As", "4c", 0.074, 0.25, 0.8542], ["As", "4c", 0.1271, 0.25, 0.4569]], "relaxed_in": "r²SCAN", "starting_structure": "a calculated one from the Alexandria database"}, "ground_state": {"method": "r²SCAN", "program": "dft", "energy_above_hull_meV_per_atom": 20, "magnetic_order": "none"}, "notes_on_the_results": {"notes": ["By Löwdin's projections, As1's p orbital along the axis of Vzz holds 1.19 electrons, and the two across it 1.25 each on average; As2's p orbital along the axis of Vzz holds 1.36 electrons, and the two across it 1.03 each on average. These counts move charge from anions to cations, so they compare only between sites with like neighbours, and to about 0.03 electron. In our tests such counts followed large changes of a gradient, but not always those of about 10%.", "At Ti, a coarser mesh of k-points may change the gradient by up to a quarter, or by 0.04 × 10²¹ V/m² where it is small.", "Where the asymmetry is near 1, Vzz's sign and axis say little.", "The remaining notes are on the crystal's structure and ground state.", "Another structure of this formula, one from the Materials Project in space group Pnnm, lies 9 meV per atom below the crystal."]}, "run_times": {"this_property": ["r²SCAN single point with electric field gradients (12 atoms, 910 k-points): 14 s on 16 vCPUs (AMD EPYC).", "r²SCAN single point with electric field gradients (12 atoms, 420 k-points): 45 s on 4 vCPUs (Intel Xeon).", "r²SCAN single point (12 atoms, 420 k-points): 74 s on 4 vCPUs (Intel Xeon).", "Together these used 12 vCPU-minutes."]}}